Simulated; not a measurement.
{"formula": "K2Hg(CN)4", "space_group": "Fd-3m", "property": "the elastic constants, and the bulk, shear and Young's moduli", "method": {"name": "small strains, starting from the crystal as relaxed in RPBE", "program": "our DFT code", "run_in": "RPBE", "as_run": ["Our DFT code strained the relaxed crystal, in RPBE."], "in_general": "The cell is strained slightly along each independent direction, its atoms are relaxed, and the elastic constants are read from the stresses, in the ground state's own method and magnetic order. The moduli are Hill's means for a dense polycrystal at 0 K. They say how a perfect crystal gives at first, and nothing of when it yields or breaks. Our DFT code, VASP or ABINIT gives the forces and stresses, and our own scripts fit the constants to them. Outside our DFT code they also relax the atoms, and they correct VASP's stress for its cutoff."}, "notes": ["Our DFT code strained the relaxed crystal, in RPBE."], "structure": {"origin_choice": 2, "cell": {"a": 13.333}, "sites": [["K", "16c", 0, 0, 0], ["Hg", "8b", 0.375, 0.375, 0.375], ["C", "32e", 0.2784, 0.2784, 0.2784], ["N", "32e", 0.2276, 0.2276, 0.2276]], "relaxed_in": "RPBE", "starting_structure": "a calculated one from the Materials Project"}, "values": {"bulk_modulus_in_GPa": 13, "shear_modulus_in_GPa": 3, "Young's_modulus_in_GPa": 10}, "notes_on_the_results": {"notes": ["Elastic constants in GPa (atoms relaxed under strains of about 1%): C₁₁ = 18.0, C₁₂ = 10.1, C₄₄ = 3.1.", "A polycrystal, by Hill's mean: bulk modulus 12.7 GPa, shear modulus 3.5 GPa, Young's modulus 9.5 GPa, Poisson's ratio 0.38."]}, "run_times": {"this_calculation": ["Our DFT code, RPBE relaxation in a fixed cell for the elastic constants, 2 runs (22 atoms, 3×3×3 k-mesh, 5 steps): 18 to 21 s each on 16 vCPUs.", "Our DFT code, RPBE relaxation in a fixed cell for the elastic constants (22 atoms, 3×3×3 k-mesh, 1 step): 6 s on 4 vCPUs (AMD EPYC).", "Together these used 11 vCPU-minutes."]}}